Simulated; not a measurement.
{"formula": "InAlN2", "space_group": "Pmc2_1", "property": "phonon spectrum", "method": {"name": "harmonic phonons by finite displacements in r²SCAN", "program": "The DFT code for the forces and phonopy 4.13 for the interpolation, with our own scripts for the force constants and sums", "known_error": "In our tests of r²SCAN on insulators without moments, the highest optical frequency at Γ, without any longitudinal shift, was typically 1.3% from the measured one (91 crystals) and the entropy at 298 K 1.2% (62), with nine in ten within about 6 and 4%, but one soft polar mode was 30% too low."}, "notes": ["The force constants are from frozen waves at 12 distinct wavevectors, on a superlattice that is at least 10 Å across.", "The LO–TO splitting is from Born charges and ε∞ found by perturbation theory with r²SCAN.", "The optical frequencies at Γ are without the shift of the longitudinal modes.", "The sums over the modes are given whether or not the crystal survives to each temperature, and leave out anharmonicity and thermal expansion.", "An instability between the calculated wavevectors could be missed, as could a weak one to a uniform strain.", "The Debye temperature is that of a Debye spectrum with the same mean frequency, and can lie far from the usual one, which rests on the sound waves.", "The dispersion's lines are in the reciprocal axes of the conventional cell, and run from Γ up to the wave that doubles the primitive cell. A point with * is interpolated, which is least sure for the lowest branches, and can make a real mode imaginary. At ζ = 0 the longitudinal modes have their shift for that direction.", "Wavevectors q are in the reciprocal axes of the conventional cell.", "The remaining notes are on the crystal's structure and ground state.", "The gap in r²SCAN is typically 20 to 30% too narrow, by our tests."], "values": {"has_imaginary_modes": false, "highest_frequency_cm-1": 804, "optical_frequencies_at_gamma_cm-1": [99, 122, 156, 215, 218, 261, 327, 393, 431, 519, 523, 541, 550, 576, 582, 592, 603, 634, 664, 716, 724], "highest_longitudinal_frequency_at_gamma_cm-1": 804, "frequencies_at_zone_boundary_cm-1": {"q = (0, 1/2, 0)": [72, 93, 100, 111, 159, 175, 210, 227, 282, 291, 371, 403, 524, 533, 544, 552, 592, 601, 604, 613, 672, 691, 718, 793], "q = (0, 0, 1/2)": [90, 90, 90, 90, 148, 148, 216, 216, 289, 289, 400, 400, 533, 533, 550, 550, 597, 597, 605, 605, 659, 659, 767, 767], "q = (1/2, 1/2, 0)": [100, 123, 149, 150, 165, 179, 292, 325, 398, 417, 429, 438, 496, 529, 557, 576, 583, 596, 632, 639, 649, 664, 705, 709], "q = (1/2, 0, 1/2)": [106, 106, 165, 165, 173, 173, 307, 307, 410, 410, 430, 430, 505, 505, 588, 588, 610, 610, 633, 633, 637, 637, 718, 718], "q = (0, 1/2, 1/2)": [106, 106, 125, 125, 173, 173, 218, 218, 292, 292, 379, 379, 535, 535, 539, 539, 596, 596, 615, 615, 698, 698, 751, 751], "q = (1/2, 1/2, 1/2)": [109, 109, 138, 138, 161, 161, 293, 293, 424, 424, 438, 438, 524, 524, 563, 563, 599, 599, 637, 637, 637, 637, 717, 717], "q = (1/2, 0, 0)": [120, 139, 167, 167, 183, 192, 289, 317, 392, 395, 428, 432, 502, 530, 574, 591, 599, 614, 617, 639, 660, 664, 704, 705]}, "dispersion_cm-1": {"(ζ, 0, 0)": {"ζ = 0": [0, 0, 0, 99, 122, 155, 215, 223, 261, 327, 393, 431, 519, 523, 550, 576, 576, 582, 592, 634, 664, 716, 724, 749], "ζ = 1/8*": [47, 48, 86, 118, 129, 157, 252, 253, 265, 327, 393, 430, 517, 530, 559, 572, 576, 587, 607, 631, 659, 714, 721, 744], "ζ = 1/4": [87, 94, 144, 147, 151, 161, 272, 309, 319, 346, 392, 428, 511, 532, 571, 573, 588, 601, 625, 629, 651, 710, 714, 727], "ζ = 3/8*": [112, 128, 161, 165, 175, 180, 284, 316, 373, 393, 404, 429, 505, 530, 571, 582, 602, 608, 624, 638, 644, 697, 707, 708], "ζ = 1/2": [120, 139, 167, 167, 183, 192, 289, 317, 392, 395, 428, 432, 502, 530, 574, 591, 599, 614, 617, 639, 660, 664, 704, 705]}, "(0, ζ, 0)": {"ζ = 0": [0, 0, 0, 99, 122, 156, 215, 218, 261, 337, 393, 434, 519, 523, 541, 555, 576, 592, 603, 634, 636, 695, 716, 797], "ζ = 1/8*": [26, 26, 54, 99, 129, 153, 213, 220, 264, 331, 390, 429, 521, 523, 541, 555, 579, 592, 603, 627, 646, 695, 716, 796], "ζ = 1/4*": [48, 53, 100, 102, 138, 154, 211, 223, 271, 317, 383, 418, 524, 527, 543, 554, 586, 592, 602, 622, 658, 694, 717, 795], "ζ = 3/8*": [65, 78, 100, 122, 144, 169, 210, 226, 278, 300, 375, 407, 524, 531, 544, 553, 592, 597, 602, 617, 668, 692, 718, 794], "ζ = 1/2": [72, 93, 100, 111, 159, 175, 210, 227, 282, 291, 371, 403, 524, 533, 544, 552, 592, 601, 604, 613, 672, 691, 718, 793]}, "(0, 0, ζ)": {"ζ = 0": [0, 0, 0, 99, 122, 155, 215, 218, 277, 327, 393, 431, 523, 541, 548, 550, 582, 592, 603, 619, 652, 664, 724, 804], "ζ = 1/8*": [28, 29, 59, 100, 120, 152, 215, 218, 271, 329, 396, 425, 524, 540, 549, 549, 585, 592, 603, 618, 652, 664, 727, 801], "ζ = 1/4*": [54, 55, 100, 106, 119, 146, 215, 218, 261, 330, 399, 412, 526, 539, 548, 551, 591, 593, 601, 616, 652, 665, 736, 794], "ζ = 3/8*": [76, 76, 98, 102, 144, 144, 216, 217, 264, 317, 401, 402, 530, 536, 548, 551, 594, 598, 599, 611, 655, 663, 750, 782], "ζ = 1/2": [90, 90, 90, 90, 148, 148, 216, 216, 289, 289, 400, 400, 533, 533, 550, 550, 597, 597, 605, 605, 659, 659, 767, 767]}}, "density_of_states": {"bin_width_cm-1": 40, "percent_of_modes": [0, 1, 9, 10, 5, 2, 3, 7, 2, 5, 7, 0, 3, 9, 9, 12, 6, 5, 5, 1]}, "mean_frequency_cm-1": 428, "mean_frequency_by_element_cm-1": {"In": 166, "Al": 416, "N": 564}, "debye_temperature_of_the_mean_frequency_K": 820, "widest_gap_cm-1": 56, "branch_groups": [{"branches": 6, "range_cm-1": [0, 192], "kinetic_energy_percent": {"In": 88}}, {"branches": 6, "range_cm-1": [210, 440], "kinetic_energy_percent": {"Al": 66, "N": 25}}, {"branches": 12, "range_cm-1": [496, 804], "kinetic_energy_percent": {"N": 84, "Al": 14}}], "zero_point_energy_meV_per_atom": 79.5, "vibrational_free_energy_meV_per_atom": {"50 K": 79, "100 K": 78, "200 K": 71, "298 K": 58, "600 K": -16, "1000 K": -167}, "vibrational_entropy_J_per_K_mol_atoms": {"50 K": 0.9, "100 K": 3.7, "200 K": 10.0, "298 K": 16.0, "600 K": 30.1, "1000 K": 42.1}, "isochoric_heat_capacity_J_per_K_mol_atoms": {"50 K": 2.3, "100 K": 6.1, "200 K": 12.7, "298 K": 17.3, "600 K": 22.5, "1000 K": 24.0}, "isochoric_specific_heat_at_298_K_J_per_g_K": 0.406, "mean_on_site_force_constant_N_per_m": {"In": 259, "Al": 315, "N": 279}, "rms_displacement_along_one_axis_at_298_K_Å": {"In": 0.064, "Al": 0.061, "N": 0.066}, "rms_displacement_along_one_axis_at_0_K_Å": {"In": 0.033, "Al": 0.043, "N": 0.05}, "rms_displacement_by_axis_at_298_K_Å": {"In": {"a": 0.063, "b": 0.063, "c": 0.067}, "Al": {"a": 0.062, "b": 0.06, "c": 0.061}, "N": {"a": 0.066, "b": 0.066, "c": 0.067}}}, "structure": {"cell": {"a": 3.294, "b": 5.771, "c": 5.372}, "sites": [["In", "2a", 0, 0.176, 0], ["Al", "2b", 0.5, 0.3394, 0.4984], ["N", "2a", 0, 0.1893, 0.5937], ["N", "2b", 0.5, 0.3659, 0.1484]], "relaxed_in": "r²SCAN", "starting_structure": "an ordered model of a disordered alloy, made by putting other elements into a structure from the Materials Project or the Crystallography Open Database and relaxing it with the learned potential PET-OMat"}, "ground_state": {"method": "r²SCAN", "program": "dft", "energy_above_hull_meV_per_atom": 39, "magnetic_order": "none"}, "notes_on_the_results": {"notes": ["The zone's boundary is listed only where a wave doubles the cell. The softest mode there has 76% of its kinetic energy on In, 13% on N and 11% on Al, and moves the atoms mostly along a. In moves furthest.", "The remaining notes are on the crystal's structure and ground state.", "Another structure of this formula, one from the Materials Project in space group Pna2_1, lies 26 meV per atom below the crystal."]}, "run_times": {"this_property": ["r²SCAN single point, 17 runs (8 atoms, 256 k-points): 10 to 20 s each on 4 vCPUs, summing to 4.0 min.", "r²SCAN single point, 72 runs: from 7 s (16 atoms, 128 k-points) to 36 s (32 atoms, 64 k-points) on 16 vCPUs, summing to 15 min.", "r²SCAN DFPT permittivity and Born charges with their ground state (8 atoms, 144 k-points, further k-points of its own for the field's response): 15 s on 16 vCPUs (AMD EPYC).", "phonopy, phonon spectrum and thermal properties from given force constants (8 atoms): 2 s on 4 vCPUs (Intel Xeon).", "phonopy, phonon density of states from given force constants (8 atoms): 2 s on 4 vCPUs (Intel Xeon).", "phonopy, phonon dispersion from given force constants (8 atoms): 1 s on 4 vCPUs (Intel Xeon).", "Together these used 4.4 vCPU-hours."]}}